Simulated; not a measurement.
{"formula": "PbSe", "space_group": "Fm-3m", "property": "lattice thermal conductivity", "of": {"temperature_K": 300}, "method": {"name": "the phonons' Boltzmann equation with three-phonon, four-phonon and isotope scattering, and wave-like tunnelling between branches, on forces from r²SCAN+rVV10", "program": "The DFT code, phono3py 4.13 and FourPhonon 1.3, with our own scripts for the force constants", "known_error": "In our tests near 300 K, some in PBEsol, crystals that were too anharmonic for this method or had imaginary modes came out at 0.3 to 4 times the measured value."}, "notes": ["Wavevectors q are in the reciprocal axes of the conventional cell.", "The vibrations are calculated without spin–orbit coupling, which can shift them with such heavy atoms.", "The remaining notes are on the crystal's structure and ground state.", "Without spin–orbit coupling, the gap in r²SCAN+rVV10 of a compound of Pb, Bi or Po can be far wider than the real one, as it is in PbTe and Bi₂Te₃.", "With spin–orbit coupling a gap in r²SCAN+rVV10 is usually too narrow, so it needn't be nearer the real one than the gap without."], "caution": "Some of these results are doubtful; see the notes after them.", "values": {"conductivity_W_per_m_K": null}, "structure": {"cell": {"a": 6.14}, "sites": [["Pb", "4a", 0, 0, 0], ["Se", "4b", 0.5, 0.5, 0.5]], "relaxed_in": "r²SCAN+rVV10", "starting_structure": "a measured one from the Crystallography Open Database"}, "measured": ["The measured thermal conductivity of the lattice is about 1.9 W/(m K), at room temperature, by laser flash, on a single crystal (Androulakis et al., arXiv:1108.2109, 2011).", "Defects scatter too, so a real sample's value tends to lie below a perfect crystal's."], "ground_state": {"method": "r²SCAN+rVV10", "program": "dft", "energy_above_hull_meV_per_atom": 0, "magnetic_order": "none"}, "notes_on_the_results": {"notes": ["The conductivity isn't settled, since at 300 K the calculated widths of its phonons are on average 9.5% of their frequencies, and we trust this perturbation theory only up to 8%. The fitted force constants give no imaginary phonon.", "The solution itself came to 1.44 W/(m K), as a mean over directions. That and the figures below may be far off, and count as no values. In our tests, crystals that were too anharmonic mostly came out at 0.4 to 0.9 times their measured conductivities, but CuI at 4 times. The force constants were fitted to the forces in 72 randomly displaced supercells, with Born charges found by perturbation theory with r²SCAN.", "The heat capacity is 1.41 MJ/(m³ K). In displacements as large as classical thermal motion's, the cubic forces are 25% of the harmonic ones. The strongest bonds set that figure, which says little of a loosely held atom. Over all the modes, most of which carry little heat, the phonons' widths are on average 9.5% of their frequencies. Four-phonon collisions make 15% of the scattering of those that carry the heat.", "Half of the heat is carried by phonons below 49 cm⁻¹, and nine tenths below 107, in a spectrum that reaches 154. Half is carried by free paths of over 3.3 nm, in modes that hold 9.0% of the heat capacity. Half is carried by phonons that are faster than 1.8 km/s, and half by those that live longer than 2.1 ps. These medians follow whichever modes still carry the heat, so more scattering can raise them.", "By frequency, in steps of 20 cm⁻¹ from zero, the shares of the heat are 19, 23, 13, 12, 15 and 14%, with 3% above 120. By branch, counted from the lowest at each wavevector, they are 25, 15, 29, 13, 12 and 6%.", "These are the 8 modes with the largest shares of the heat on this mesh of 9,261 wavevectors, each with its number of equivalent wavevectors, its frequency, speed and lifetime, and their joint share: branch 3 at q = (1/21, 1/21, 1/21), ×8, 14 cm⁻¹, 3.0 km/s, 69 ps, 5.4%; branch 2 at q = (1/7, 1/21, 1/21), ×24, 15 cm⁻¹, 2.0 km/s, 19 ps, 1.4%; branch 1 at q = (1/7, 1/21, 1/21), ×24, 14 cm⁻¹, 1.8 km/s, 24 ps, 1.3%; branch 1 at q = (2/21, 2/21, 0), ×12, 10 cm⁻¹, 1.3 km/s, 80 ps, 1.3%; branch 3 at q = (2/21, 2/21, 0), ×12, 24 cm⁻¹, 3.2 km/s, 11 ps, 1.2%; branch 2 at q = (2/21, 0, 0), ×6, 7 cm⁻¹, 1.3 km/s, 110 ps, 1.1%; branch 1 at q = (2/21, 0, 0), ×6, 7 cm⁻¹, 1.3 km/s, 110 ps, 1.1%; branch 1 at q = (1/21, 1/21, 1/21), ×8, 10 cm⁻¹, 2.1 km/s, 30 ps, 1.1%. The modes nearest Γ also stand for the longer waves that the mesh misses, so their shares, and those of the lowest frequencies, depend on the mesh. The four-phonon rates are sampled at random, so the lifetime and share of a mode that is scattered mostly that way can be far off.", "It would be 19% higher without four-phonon scattering, the same with one isotope of each element, and 6% lower by relaxation times, which treat every collision as resisting the flow. Tunnelling between modes gives 9% of it, or 0.13 W/(m K), which is left out of the shares of the heat above. Tunnelling isn't calculated again for any figure in grains, with one isotope or without four-phonon scattering. Our own correction for the longest sound waves, which phono3py's mesh samples poorly, gives 5% of the conductivity. In grains of 100 nm, whose walls scatter every phonon, it is 1.26 W/(m K), or 88% as much.", "At 300 K its phonons are strongly damped. Heat then also shifts their frequencies, which is left out, and can change the value by a third or more.", "A separate calculation of its harmonic spectrum, by frozen waves, found no imaginary mode at its own wavevectors.", "The remaining notes are on the crystal's structure and ground state.", "An estimate puts this formula's other structure higher. It rests on a stored DFT result in the DFT code's r²SCAN+rVV10."]}, "run_times": {"this_property": ["Drawing of randomly displaced supercells: 1 s on 4 vCPUs (AMD EPYC).", "r²SCAN+rVV10 single point, 76 runs: from 13 s (22 atoms, 18 k-points) to 63 s (28 atoms, 36 k-points) on 16 vCPUs, summing to 42 min.", "r²SCAN DFPT permittivity and Born charges with their ground state (2 atoms, 9×9×9 k-mesh, 12×12×12 k-mesh for the field's response in a reduced basis): 42 s on 4 vCPUs (Intel Xeon).", "phono3py and FourPhonon, phonon Boltzmann transport with three-phonon scattering and randomly sampled four-phonon processes, after a fit of force constants to given forces (2 atoms, 9,261 three-phonon q-points): 3.6 min on 16 vCPUs (AMD EPYC).", "Together these used 12 vCPU-hours."]}}